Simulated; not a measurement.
{"formula": "CaLa3GaSi3", "space_group": "Pmm2", "property": "orbital make-up of the electronic states", "method": {"name": "r²SCAN, with Löwdin's projections of the states", "program": "our DFT code", "known_error": "In our tests on 61 crystals, our DFT code and VASP agreed within 0.05 eV on a centre and 1 point on a share nine times in ten, but another choice of orbitals often changes a share by 10 to 60% of itself, and typically moves a centre by 0.1 eV, or by 0.3 for an early metal's d and 0.7 for a metal's p."}, "notes": ["Our DFT code projects the states on free atoms' orbitals, made orthogonal by Löwdin's method, and our own script averages over energy, so counts and shares are approximate.", "A shell's centre is the mean energy of the middle 80% of its filled states, over all its element's atoms, and its marks are the means around their 10% and 90% points. Its count includes its share of the bonds, so a formally empty shell has one too.", "Energies are from the Fermi level, and states are counted down to −12 eV, or −17 for La 5d, Ga 4s, Ga 4p and Si 3p. A shell may have gaps between its marks, so its centre is a mean and needn't be a level. Weight in a distant band can pull a mark far out, and the centre too.", "Densities of states are of both spins, and are converged to about 5%, except beside narrow peaks and in dips. Those at the Fermi level are averaged over about 0.1 eV, so beside a steep edge they take in its tail.", "The rest of the states lies in shells that aren't named, such as most elements' outer s, or in no orbital, as between the atoms. Most metals' empty p shells aren't projected on, so their neighbours' counts and shares take in part of that weight.", "The empty d shell of Ca is projected on for the shares, and not for the counts.", "The d shells of Ca and La are wide enough to take in part of the neighbours' states, so their weight in the filled states and at the Fermi level can be too high.", "The f shell of La is empty in the free atom, so its count is mixed in from other states, and its weight in the filled states and at the Fermi level depends much on the projection.", "The remaining notes are on the crystal's structure and ground state.", "r²SCAN can give a metal moments that are too large, or that the real one lacks, and can choose the wrong order."], "caution": "The crystal's structure or ground state is in some doubt; see the notes after the results.", "values": {"filled_shells": {"La 5d": {"electrons_per_atom": 2.2, "centre_eV": -1.96, "lower_mark_eV": -6.4, "upper_mark_eV": -0.3}, "La 4f": {"electrons_per_atom": 0.1, "centre_eV": -1.68, "lower_mark_eV": -4.9, "upper_mark_eV": -0.2}, "Ga 4s": {"electrons_per_atom": 1.3, "centre_eV": -6.13, "lower_mark_eV": -8.8, "upper_mark_eV": -2.7}, "Ga 4p": {"electrons_per_atom": 2.6, "centre_eV": -1.92, "lower_mark_eV": -6.0, "upper_mark_eV": -0.5}, "Si 3p": {"electrons_per_atom": 2.9, "centre_eV": -2.6, "lower_mark_eV": -5.9, "upper_mark_eV": -1.1}}, "states_at_the_fermi_level_per_eV_per_atom": 0.47, "mean_states_per_eV_per_atom_in_ranges_from_the_fermi_level": {"−1.5 to 0 eV": 0.56, "−0.3 to 0 eV": 0.42, "0 to 0.3 eV": 0.69, "0 to 1.5 eV": 0.74}, "shares_at_the_fermi_level_percent": {"La 5d": 52, "Si 3p": 14, "Ca 3d": 10, "Ga 4p": 8, "La 4f": 7, "the rest": 9}, "states_at_the_fermi_level_per_eV_per_atom_of_its_element": {"Ca 3d": 0.36, "La 5d": 0.65, "La 4f": 0.085, "Ga 4s": 0.013, "Ga 4p": 0.32, "Si 3p": 0.18}}, "structure": {"cell": {"a": 4.041, "b": 4.559, "c": 11.288}, "sites": [["Ca", "1a", 0, 0, 0], ["La", "1b", 0, 0.5, 0.4957], ["La", "1c", 0.5, 0, 0.277], ["La", "1d", 0.5, 0.5, 0.7788], ["Ga", "1d", 0.5, 0.5, 0.0649], ["Si", "1a", 0, 0, 0.7033], ["Si", "1b", 0, 0.5, 0.2035], ["Si", "1c", 0.5, 0, 0.572]], "relaxed_in": "r²SCAN", "starting_structure": "a calculated one, made by putting other elements into a structure from the Materials Project or the Crystallography Open Database and relaxing it with the learned potential PET-OMat"}, "ground_state": {"method": "r²SCAN", "program": "our DFT code", "energy_above_hull_meV_per_atom": 32, "magnetic_order": "antiferromagnetic", "kind_of_order_is_decided_in_this_method": false}, "notes_on_the_results": {"notes": ["Within 1.5 eV of the Fermi level the density of states, per eV and atom and averaged over about 0.1 eV, is highest (1.17) at the upper end of that range. Within 1.5 eV of the Fermi level it is lowest (0.39) at −0.15 eV.", "The remaining notes are on the crystal's structure and ground state.", "The magnetic order is undecided, since the lowest states are too close to rank with confidence."]}, "run_times": {"this_property": ["Our DFT code, r²SCAN single point with density of states, 2 runs (16 atoms, 216 k-points, 720-point k-mesh for the density of states, spin-polarised): 4.6 min each on 16 vCPUs (AMD EPYC).", "Of these, the runs added for the analysis of the shells (methods run: r²SCAN) used 74 vCPU-minutes.", "Of these, the runs added for the analysis of the Fermi level (methods run: r²SCAN) used 74 vCPU-minutes.", "A calculation may also rest on runs that weren't added for it."]}}